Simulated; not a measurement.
{"formula": "TiCo6Ge6", "space_group": "P6/mmm", "property": "shifts of the vibrations at Γ with pressure", "method": {"name": "harmonic modes at Γ, from force constants by displacements in r²SCAN, in cells with 2% less and more volume, with the shape and atoms relaxed, in the same magnetic order", "program": "The DFT code, with our own scripts for the modes and their slopes", "known_error": "In our only test on a metal, Sb, the slope was nearly twice the measured one, while in 14 insulators without moments, half of 62 measured slopes, all under 10 cm⁻¹ per GPa, were met within 0.4."}, "notes": ["A Grüneisen parameter is −d ln ν/d ln V, and a slope is that times the frequency over the bulk modulus, both at zero pressure and 0 K.", "A line whose frequency is imaginary or zero is given no shift.", "In our tests, two codes' Grüneisen parameters differed by up to 0.15 for lines above 170 cm⁻¹, and mostly by up to 0.4 for those from 90 to 150, and none under 90 was compared. For a line near 90 cm⁻¹ that pressure softens fast, they were −5.9 and −4.4.", "A negative frequency is an imaginary one.", "The k-points can move a metal's low modes far: in our tests a denser mesh raised one by half in one metal, and made a large imaginary one real in another.", "The remaining notes are on the crystal's structure and ground state.", "r²SCAN puts the magnetic metals Cr, Fe and Co too low in energy beside many of their compounds, so one that has been made can seem unstable, most of all where that element is among its competing phases.", "r²SCAN can give a metal moments that are too large, or that the real one lacks, and can choose the wrong order."], "caution": "Some of these results are doubtful; see the notes after them.", "structure": {"cell": {"a": 4.973, "c": 7.639}, "sites": [["Ti", "1a", 0, 0, 0], ["Co", "6i", 0.5, 0, 0.2489], ["Ge", "2c", "1/3", "2/3", 0], ["Ge", "2d", "1/3", "2/3", 0.5], ["Ge", "2e", 0, 0, 0.335]], "relaxed_in": "r²SCAN", "starting_structure": "a calculated one from the Materials Project"}, "values": {"highest_mode_slope_cm-1_per_GPa": null, "highest_mode_gruneisen_parameter": null, "least_gruneisen_parameter_of_modes_from_50_cm-1": null, "modes": [{"frequency_cm-1": -91, "symmetry": "B2g", "allowed_in": "neither Raman nor infrared", "gruneisen_parameter": null, "slope_cm-1_per_GPa": null, "kinetic_energy_and_motion": "Co 100%"}, {"frequency_cm-1": -77, "symmetry": "B1u", "allowed_in": "neither Raman nor infrared", "gruneisen_parameter": null, "slope_cm-1_per_GPa": null, "kinetic_energy_and_motion": "Co 100%"}, {"frequency_cm-1": 109, "symmetry": "E1u", "allowed_in": "infrared", "gruneisen_parameter": null, "slope_cm-1_per_GPa": null, "kinetic_energy_and_motion": "Ti 49%, Ge 48%"}, {"frequency_cm-1": 114, "symmetry": "E2g", "allowed_in": "Raman", "gruneisen_parameter": null, "slope_cm-1_per_GPa": null, "kinetic_energy_and_motion": "Ge 52%, Co 48%; stretches Ge–Ge"}, {"frequency_cm-1": 117, "symmetry": "E1g", "allowed_in": "Raman", "gruneisen_parameter": null, "slope_cm-1_per_GPa": null, "kinetic_energy_and_motion": "Co 62%, Ge 38%"}, {"frequency_cm-1": 121, "symmetry": "A2u", "allowed_in": "infrared", "gruneisen_parameter": null, "slope_cm-1_per_GPa": null, "kinetic_energy_and_motion": "Ge 63%, Ti 26%"}, {"frequency_cm-1": 149, "symmetry": "E2u", "allowed_in": "neither Raman nor infrared", "gruneisen_parameter": null, "slope_cm-1_per_GPa": null, "kinetic_energy_and_motion": "Co 100%; stretches Co–Ge"}, {"frequency_cm-1": 157, "symmetry": "E1u", "allowed_in": "infrared", "gruneisen_parameter": null, "slope_cm-1_per_GPa": null, "kinetic_energy_and_motion": "Ge 56%, Co 36%"}, {"frequency_cm-1": 158, "symmetry": "E1g", "allowed_in": "Raman", "gruneisen_parameter": null, "slope_cm-1_per_GPa": null, "kinetic_energy_and_motion": "Ge 62%, Co 38%; stretches Co–Ge"}, {"frequency_cm-1": 165, "symmetry": "E1u", "allowed_in": "infrared", "gruneisen_parameter": null, "slope_cm-1_per_GPa": null, "kinetic_energy_and_motion": "Ge 83%"}, {"frequency_cm-1": 189, "symmetry": "B1g", "allowed_in": "neither Raman nor infrared", "gruneisen_parameter": null, "slope_cm-1_per_GPa": null, "kinetic_energy_and_motion": "Ge 79%, Co 21%"}, {"frequency_cm-1": 192, "symmetry": "E1u", "allowed_in": "infrared", "gruneisen_parameter": null, "slope_cm-1_per_GPa": null, "kinetic_energy_and_motion": "Ge 54%, Ti 30%, Co 15%"}, {"frequency_cm-1": 197, "symmetry": "E2g", "allowed_in": "Raman", "gruneisen_parameter": null, "slope_cm-1_per_GPa": null, "kinetic_energy_and_motion": "Ge 99%; stretches Ge–Ge"}, {"frequency_cm-1": 236, "symmetry": "A1g", "allowed_in": "Raman", "gruneisen_parameter": null, "slope_cm-1_per_GPa": null, "kinetic_energy_and_motion": "Co 82%, Ge 18%"}, {"frequency_cm-1": 245, "symmetry": "E2g", "allowed_in": "Raman", "gruneisen_parameter": null, "slope_cm-1_per_GPa": null, "kinetic_energy_and_motion": "Co 51%, Ge 49%; stretches Co–Ge"}, {"frequency_cm-1": 257, "symmetry": "B1g", "allowed_in": "neither Raman nor infrared", "gruneisen_parameter": null, "slope_cm-1_per_GPa": null, "kinetic_energy_and_motion": "Ge 99%; stretches Co–Ge"}, {"frequency_cm-1": 272, "symmetry": "A2u", "allowed_in": "infrared", "gruneisen_parameter": null, "slope_cm-1_per_GPa": null, "kinetic_energy_and_motion": "Ge 83%, Ti 16%; stretches Co–Ge"}, {"frequency_cm-1": 273, "symmetry": "A1g", "allowed_in": "Raman", "gruneisen_parameter": null, "slope_cm-1_per_GPa": null, "kinetic_energy_and_motion": "Ge 82%, Co 18%; stretches Ge–Ge and Co–Ge"}, {"frequency_cm-1": 284, "symmetry": "E1g", "allowed_in": "Raman", "gruneisen_parameter": null, "slope_cm-1_per_GPa": null, "kinetic_energy_and_motion": "Co 100%"}, {"frequency_cm-1": 293, "symmetry": "A2u", "allowed_in": "infrared", "gruneisen_parameter": null, "slope_cm-1_per_GPa": null, "kinetic_energy_and_motion": "Ti 52%, Ge 48%"}, {"frequency_cm-1": 295, "symmetry": "E1u", "allowed_in": "infrared", "gruneisen_parameter": null, "slope_cm-1_per_GPa": null, "kinetic_energy_and_motion": "Co 94%"}, {"frequency_cm-1": 321, "symmetry": "A2u", "allowed_in": "infrared", "gruneisen_parameter": null, "slope_cm-1_per_GPa": null, "kinetic_energy_and_motion": "Ge 54%, Co 46%; stretches Co–Ge"}, {"frequency_cm-1": 352, "symmetry": "B2u", "allowed_in": "neither Raman nor infrared", "gruneisen_parameter": null, "slope_cm-1_per_GPa": null, "kinetic_energy_and_motion": "Co 100%"}, {"frequency_cm-1": 380, "symmetry": "B1g", "allowed_in": "neither Raman nor infrared", "gruneisen_parameter": null, "slope_cm-1_per_GPa": null, "kinetic_energy_and_motion": "Co 78%, Ge 22%; stretches Co–Ge"}], "bulk_modulus_GPa": 188, "percent_change_of_axes_for_1_percent_of_volume": {"a": 0.38, "c": 0.23}}, "ground_state": {"method": "r²SCAN", "program": "dft", "energy_above_hull_meV_per_atom": 76, "magnetic_order": "antiferromagnetic", "kind_of_order_is_decided_in_this_method": false}, "notes_on_the_results": {"notes": ["If it's really a metal, free electrons largely hide the infrared lines.", "An imaginary frequency means that in r²SCAN the crystal would distort along that vibration. Moving the atoms along the vibration at 91i cm⁻¹ would lower the space group to P-31m.", "No shift counts as a value, since the structure is unstable as calculated.", "Its harmonic spectrum, by frozen waves, has a mode of 89i cm⁻¹ at Γ, so the crystal may distort at 0 K, and all of this is for the undistorted structure. r²SCAN can invent an imaginary mode in a magnetic metal: in our test it gave a stable ferromagnet (hcp Co) a large one, in two programs.", "The remaining notes are on the crystal's structure and ground state.", "The magnetic order is undecided, since the lowest states are too close to rank with confidence."]}, "run_times": {"this_property": ["r²SCAN relaxation in a fixed cell, 5 runs (26 atoms, 400 k-points, spin-polarised): from 46 s (2 steps) to 58 s (3 steps) on 16 vCPUs (AMD EPYC), summing to 4.4 min.", "r²SCAN finite-difference Γ-point phonons with their ground state, 3 runs (26 atoms, 400 k-points, spin-polarised): 2.1 to 2.4 h each on 16 vCPUs (AMD EPYC), summing to 6.6 h.", "Together these used 107 vCPU-hours."]}}